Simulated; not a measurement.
{"formula": "In2O3", "space_group": "Ia-3", "property": "a dopant's or impurity's charge states, levels and formation energy", "of": {"defect": "Al on In's site", "site": ["In", "8a", 0, 0, 0]}, "series": ["Guests on In's site in In2O3 (Ia-3)", "Al on In's site in different crystals"], "results": {"r²SCAN": {"method": {"name": "r²SCAN supercell at one k-point, searched from several starting structures in PBEsol, corrected for its size, and set against HSE06's band edges, with the energies of the states that are stable or nearly so from a larger supercell of 160 atoms", "program": "VASP 6.6.1 for the supercells and the alignment of the band edges, and our DFT code for the host's permittivities, gap in HSE06 and competing phases, with our own scripts for the search, the relaxations and the size correction", "known_error": "As it's run here, against 16 measured levels of s and p elements on a site (12 in Si or Ge), this method was 0.09 eV off on average, or 7% of the gap (34% at worst), where guessing mid-gap is 31% off. That passed our mark. It gave no value for 2 more. The tests of the method as it's run here weren't blind: the calculation, and our rules for which values count, were refined after results on those cases had been seen, though nothing was fitted to them. Localised holes have come out as much as 0.8 eV too deep, which for Zn in Ga₂O₃ was 108% of the measured depth. Formation energies were checked only for 8 interstitial 3d metals in Si, and were 0.43 eV (16%) from measured ones on average, and mostly too low.", "formation_energies": "They are VASP's, all raised by 0.16 eV, which is our DFT code's difference from it on single points at a charge of 0, each with its own elements. That is because VASP's PAW files here are lighter."}, "values": {"host_band_gap_in_HSE06_eV": 2.6, "stable_charges": [1, 0], "further_charges_may_be_stable": true, "transition_levels": [{"charges": "+1/0", "rests_on": "the carrier's orbital in the distorted cell without it, which avoids self-interaction", "above_valence_band_eV": 0.55, "below_conduction_band_eV": 2.06, "kind": "hole localised at the defect"}], "formation_energy_with_fermi_level_at_valence_band_top_eV": {"+1": 0.27, "0": 0.82}, "formation_energy_with_fermi_level_in_mid_gap_eV": 0.82, "growth_for_these_energies": {"favours_the_defect": "most", "chemical_potentials_from_elements_at_0_K_eV": {"Al": -3.66, "In": -0.02}, "in_equilibrium_with": ["solid Al₂O₃ from the Materials Project"]}, "unpaired_electrons": {"+1": 1, "0": 0}, "capture_of_a_carrier": {"charge_before": 1, "captures": "electron", "zero_phonon_line_eV": 2.06, "relaxation_energy_eV": 0.8, "mean_phonon_energy_meV": 51, "huang_rhys_factor": 15.5, "classical_barrier_to_nonradiative_capture_eV": 0.49, "emission_peak_if_radiative_eV": 1.26, "emission_width_at_300_K_eV": 0.55}}, "bader_charges": {"method": "Bader's partition of r²SCAN's density in our DFT code, on VASP's structures and spins, in units of e. They are usually much smaller than formal charges.", "by_the_cell's_charge": {"+2": {"guest": 2.59, "atom_that_it_replaces": 1.96, "nearest_neighbours": [{"element": "O", "count": 6, "mean_charge": -1.2, "in_the_perfect_crystal": -1.3}]}, "0": {"guest": 2.59, "atom_that_it_replaces": 1.96, "nearest_neighbours": [{"element": "O", "count": 6, "mean_charge": -1.4, "in_the_perfect_crystal": -1.3}]}}}, "second_code": {"method": "Our DFT code repeated the stable states in r²SCAN as single points on VASP's structures and spins, with its own PAW files and its own energies of the elements. It then searched each for a lower electronic state, with the spin free and the atoms held. The structures, the band edges, any change in a larger supercell and any hydrogen-like estimate are taken from the first calculation, so those aren't checked. For a localised carrier only the closed shell at its structure was repeated, since its energy is taken from that.", "levels_above_valence_band": {"(+1/0)": {"VASP_eV": 0.55, "dft_eV": 0.54, "difference_as_percent_of_the_gap": -0.2}}, "formation_energy_from_the_elements_in_mid_gap": {"VASP_eV": -2.98, "dft_eV": -2.82, "difference_as_percent": 5.4}, "search_by_charge": {"+2": "It found no state more than 0.05 eV lower.", "0": "It found no state more than 0.05 eV lower."}}}, "HSE06": {"method": {"name": "HSE06 supercell at one k-point, with the atoms relaxed from where r²SCAN left them after a search in PBEsol, and corrected for its size, with r²SCAN's changes of energy in a larger supercell of 160 atoms", "program": "Our DFT code, after the semilocal runs in VASP 6.6.1, with our own scripts for the search, the relaxations and the size correction", "known_error": "As it's run here, against 18 measured levels of s and p elements on a site (13 in Si or Ge), this method was 0.08 eV off on average, or 9% of the gap (36% at worst), and mostly too high, where guessing mid-gap is 32% off. That passed our mark. The tests of the method as it's run here weren't blind: the calculation, and our rules for which values count, were refined after results on those cases had been seen, though nothing was fitted to them. It usually binds a localised hole less deeply than the study in r²SCAN does."}, "values": {"host_band_gap_eV": 2.61, "stable_charges": [2, 0], "transition_levels": [{"charges": "+2/0", "above_valence_band_eV": 0.51, "below_conduction_band_eV": 2.1}], "further_charges_may_be_stable": true}}, "DD-RSH-CAM": {"method": {"name": "DD-RSH-CAM supercell at one k-point, with the atoms relaxed from where r²SCAN left them after a search in PBEsol, and corrected for its size, with r²SCAN's changes of energy in a larger supercell of 160 atoms", "program": "Our DFT code, after the semilocal runs in VASP 6.6.1, with our own scripts for the search, the relaxations and the size correction", "known_error": "As it's run here, against 16 measured levels of s and p elements on a site (13 in Si or Ge), this method was 0.10 eV off on average, or 10% of the gap (42% at worst), and mostly too high, where guessing mid-gap is 31% off. That passed our mark. It gave no value for 2 more. The tests of the method as it's run here weren't blind: the calculation, and our rules for which values count, were refined after results on those cases had been seen, though nothing was fitted to them. Localised holes have come out over 1 eV too deep, which for Li in MgO is over 150% of the measured depth."}, "values": {"host_band_gap_eV": 3.68, "stable_charges": [2, 0], "further_charges_may_be_stable": true, "transition_levels": [{"charges": "+2/0", "above_valence_band_eV": 1.43, "below_conduction_band_eV": 2.24}]}}}, "formation_energy_from_the_elements_in_mid_gap": {"about": "The guest comes from its element at 0 K, and any atom that it replaces returns to its own, so no compound limits their chemical potentials. The Fermi level is in the middle of HSE06's gap, and each method has its own lowest charge there. The elements have r²SCAN's structures and magnetic orders in each method, but for weak moments and moves worth under 0.05 eV, and any change that r²SCAN found in a larger supercell is added in each. Unless it's noted otherwise, the r²SCAN and rev-vdW-DF2 values are VASP's, shifted by our DFT code's difference from it on single points in r²SCAN. The HSE06 value comes from the same code and supercells as its levels, with no dispersion forces. The rev-vdW-DF2 value comes from single points in VASP on r²SCAN's structures and spins, at each charge within 0.5 eV of the lowest in r²SCAN. HSE06's and rev-vdW-DF2's formation energies haven't been checked against measurements.", "r²SCAN": {"program": "VASP, shifted towards our DFT code", "charge": 0, "energy_eV": -2.82}, "HSE06": {"program": "our DFT code", "charge": 0, "energy_eV": -2.9, "by_charge_with_fermi_level_at_valence_band_top_eV": {"+2": -3.92, "0": -2.9}}, "rev-vdW-DF2": {"program": "VASP, shifted towards our DFT code", "charge": 0, "energy_eV": -3.22}, "agreement": {"on_the_sign": "they agree", "spread_eV": 0.4, "spread_as_percent_of_the_mean_size": 13}}, "explaining_quantities": {"about": "These are for the first supercell, and the charges that came out stable, except those whose energy is only an estimate. Each functional relaxes from the last one's structure, and stops once it's predicted to gain under 8 meV more (16 in r²SCAN, after its first step), so distances may be a few hundredths of an Å off its own minimum, or still the last one's. One k-point can split bonds that should be equal, by as much as 6% for a soft centre in a narrow gap, and so a splitting of that size doesn't show a real distortion. A guest's move off its site may be false too. Orbitals are Kohn–Sham ones at the supercell's one k-point, which misses the band edges, and count from that functional's own valence-band top with no correction for the cell's charge, so they aren't transition levels. The nearest atoms needn't all be bonded.", "host_band_edges_on_r²SCAN's_structure_with_the_mean_potentials_aligned": {"r²SCAN": {"valence_band_top_eV": 0.0, "conduction_band_bottom_eV": 1.66}, "HSE06": {"valence_band_top_eV": -0.75}}, "host_static_permittivity_in_r²SCAN_principal_values": [10.5, 10.5, 10.5], "r²SCAN": {"moments_and_shares": "within VASP's atomic spheres", "nearest_atoms_of_the_replaced_atom_Å": {"O": [2.18, 2.18, 2.18, 2.18, 2.18, 2.18]}, "by_charge": {"+2": {"is_settled": false, "nearest_atoms_Å": {"O": [1.84, 1.86, 1.9, 1.98, 2.0, 2.04]}, "guest_off_its_site_Å": 0.22, "largest_move_of_a_host_atom_Å": 1.24, "the_cell's_moment_μB": 0, "highest_filled_orbital": {"eV": -0.08, "percent_on_the_guest": 0}, "lowest_empty_orbital": {"eV": 2.4, "percent_on_the_guest": 0}}, "+1": {"nearest_atoms_Å": {"O": [1.92, 1.95, 1.98, 1.98, 1.99, 2.0]}, "guest_off_its_site_Å": 0.09, "largest_move_of_a_host_atom_Å": 0.32, "percent_of_the_trapped_carrier_on_the_guest": 0}, "0": {"nearest_atoms_Å": {"O": [1.98, 1.98, 1.98, 1.98, 1.98, 1.98]}, "guest_off_its_site_Å": 0.0, "largest_move_of_a_host_atom_Å": 0.22, "the_cell's_moment_μB": 0, "highest_filled_orbital": {"eV": 0.01, "percent_on_the_guest": 0}, "lowest_empty_orbital": {"eV": 2.56, "percent_on_the_guest": 0}}}}, "HSE06": {"moments_and_shares": "Hirshfeld's and Voronoi's, in our DFT code", "nearest_atoms_of_the_replaced_atom_Å": {"O": [2.18, 2.18, 2.18, 2.18, 2.18, 2.18]}, "by_charge": {"+2": {"nearest_atoms_Å": {"O": [1.86, 1.88, 2.01, 2.04, 2.05]}, "guest_off_its_site_Å": 0.22, "largest_move_of_a_host_atom_Å": 1.26, "the_cell's_moment_μB": 0, "highest_filled_orbital": {"eV": -0.07, "percent_on_the_guest": 0}, "lowest_empty_orbital": {"eV": 3.37, "percent_on_the_guest": 0}}, "0": {"nearest_atoms_Å": {"O": [1.99, 1.99, 1.99, 1.99, 1.99, 1.99]}, "guest_off_its_site_Å": 0.0, "largest_move_of_a_host_atom_Å": 0.21, "the_cell's_moment_μB": 0, "highest_filled_orbital": {"eV": 0.0, "percent_on_the_guest": 0}, "lowest_empty_orbital": {"eV": 3.51, "percent_on_the_guest": 1}}}}, "DD-RSH-CAM": {"moments_and_shares": "Hirshfeld's and Voronoi's, in our DFT code", "nearest_atoms_of_the_replaced_atom_Å": {"O": [2.18, 2.18, 2.18, 2.18, 2.18, 2.18]}, "by_charge": {"+2": {"nearest_atoms_Å": {"O": [1.84, 1.86, 2.02, 2.04, 2.06]}, "guest_off_its_site_Å": 0.22, "largest_move_of_a_host_atom_Å": 1.27, "the_cell's_moment_μB": 0, "highest_filled_orbital": {"eV": -0.06, "percent_on_the_guest": 0}, "lowest_empty_orbital": {"eV": 4.48, "percent_on_the_guest": 0}}, "0": {"nearest_atoms_Å": {"O": [1.99, 1.99, 1.99, 1.99, 1.99, 1.99]}, "guest_off_its_site_Å": 0.0, "largest_move_of_a_host_atom_Å": 0.21, "the_cell's_moment_μB": 0, "highest_filled_orbital": {"eV": 0.01, "percent_on_the_guest": 0}, "lowest_empty_orbital": {"eV": 4.62, "percent_on_the_guest": 1}}}}}, "structure": {"host": {"relaxed_in": "r²SCAN", "relaxed_by": "our DFT code", "cell": {"a": 10.157}, "sites": [["In", "8a", 0, 0, 0], ["In", "24d", 0.2839, 0, 0.25], ["O", "48e", 0.0954, 0.1401, 0.6322]], "starting_structure": "a measured one from the Crystallography Open Database"}, "defect_in_r²SCAN": {"supercell_vectors_Å": [[0.0, 0.0, -10.157], [0.0, 10.157, 0.0], [10.157, 0.0, 0.0]], "the_16_nearest_atoms_from_the_guest_by_charge_Å": {"+2, not settled": [["O", -0.88, 1.27, 1.01], ["O", 1.28, -0.94, 0.97], ["O", -0.04, -0.78, -1.73], ["O", -1.33, -1.31, 0.67], ["O", 1.26, 1.21, -0.96], ["O", -1.06, 0.37, -1.71], ["In", -2.22, -0.12, 2.32], ["In", -0.02, -2.6, 1.95], ["In", -2.57, 2.15, -0.08], ["In", 2.12, 0.02, -2.68], ["In", 0.03, 2.47, -2.39], ["In", 2.66, -2.34, -0.06], ["In", -0.03, 2.45, 2.67], ["In", 2.84, -0.05, 2.31], ["In", 2.51, 2.8, -0.16], ["O", 1.3, 0.85, 3.44]], "+1": [["O", -0.76, 1.29, 1.2], ["O", -1.26, -1.27, 0.76], ["O", 1.35, 1.13, -0.9], ["O", 0.77, -1.32, -1.26], ["O", -1.22, 0.81, -1.35], ["O", 1.31, -0.84, 1.24], ["In", -2.1, -0.04, 2.44], ["In", -2.45, 2.14, -0.03], ["In", 0.08, -2.51, 2.1], ["In", -0.01, 2.45, -2.23], ["In", 2.58, -2.17, -0.03], ["In", 2.27, 0.04, -2.61], ["In", 0.07, 2.5, 2.8], ["In", -2.47, -2.86, -0.06], ["In", 2.9, -0.01, 2.46], ["In", -2.81, -0.03, -2.57]], "0": [["O", 0.81, -1.29, -1.26], ["O", -0.81, 1.29, 1.26], ["O", 1.26, -0.81, 1.3], ["O", 1.29, 1.26, -0.81], ["O", -1.26, 0.81, -1.3], ["O", -1.3, -1.26, 0.81], ["In", 2.14, 0.03, -2.48], ["In", -2.14, -0.03, 2.48], ["In", -2.48, 2.14, 0.03], ["In", 2.48, -2.14, -0.03], ["In", 0.03, -2.48, 2.14], ["In", -0.03, 2.48, -2.14], ["In", 2.51, 2.85, 0.01], ["In", 0.01, 2.51, 2.85], ["In", 2.85, 0.01, 2.51], ["In", -2.85, -0.02, -2.51]]}}}, "notes": {"on all the methods": ["Charges from +2 to −2 were calculated, in a supercell of 80 atoms whose images lie 10.2 Å apart. There, at one mean-value k-point, away from Γ, VASP relaxed 61 defect structures with PBEsol, and then, with r²SCAN, the best at each charge that the defect held. A relaxation stops, often at its first step in the second functional, once it is predicted to gain under 4 meV more in the first or 8 meV in the second (16 after its first step), and that gain is counted. One that runs out of steps may have up to 50 meV left. The size correction (after Kumagai and Oba) uses a static permittivity of 10.5. Of the structures in PBEsol, 16 began from random distortions on the reported site, at charges of +2 and 0, and twelve of these came to no usable end. Where PBEsol left other forms near the best there, the lowest few were relaxed in r²SCAN too. That stage found no clearly lower state that is counted. Each of two sites of In had its own search through the charges. The numbers here are for the site In1, on which the defect costs least in r²SCAN, to within 0.1 eV, in mid-gap.", "The levels on the other site are only for information, and are from r²SCAN's energies in the first supercell, counted from HSE06's valence-band top. On In2 it costs 0.22 eV more in mid-gap, and has (+2/0) at 0.80 eV.", "An electron that might trap itself beside it wasn't sought.", "This Al has no valence electron left to give once the defect's charge is 0, so at +2 the further holes are on the host's atoms.", "Only the nearest neighbours are listed, so longer bonds may be left out.", "An element's sites are numbered in the order in which the structure lists them.", "Every value leaves out spin–orbit coupling, which in r²SCAN hardly changes the host's gap.", "The host was relaxed with its symmetry kept. On a coarser k-mesh that both codes took, VASP's gap with the supercell's PAW files differs from our DFT code's in HSE06 by +0.003 eV (+0.1%), and in DD-RSH-CAM by −0.003 eV (−0.1%).", "DD-RSH-CAM's share of exact exchange comes from the electronic permittivity in r²SCAN, and wasn't made self-consistent. Fitted to the screening in the random-phase approximation on r²SCAN's bands, its inverse range is 1.40 Å⁻¹.", "The search can still miss a lower structure. In 91 settled defects of a random sample, twelve further random starting structures at each charge that they held lowered the least energy at some Fermi level by over 0.1 eV in 11, in r²SCAN's first supercell. The median of those falls was 0.4 eV (17% of the gap), and the largest 1.9 eV. Counting unstable charges too, 27 of 424 states fell by over 0.1 eV. This record's values include no such further random structures.", "To scale any error here, 0.1 eV is 3.8% of this crystal's gap in HSE06. The tests and other runs of ours that the methods' notes cite mostly used earlier builds of the programs."], "on r²SCAN": ["Aligned by the mean electrostatic potential, HSE06's valence-band top lies 0.75 eV below r²SCAN's, and its conduction-band bottom 0.19 eV above r²SCAN's, whose gap is 1.66 eV with the supercell's settings. Unless it is said below, a deep level stays put while those edges move, so its depth changes by that edge's shift.", "With r²SCAN, VASP also relaxed the states that are stable or nearly so in a larger supercell, of 160 atoms whose images lie 14.4 Å apart, and corrected them likewise. That changed their energies by −0.09 eV at +2, −0.06 eV at +1 with the hole trapped and −0.01 eV at 0. The results include those changes, while the structures and the relaxation that follows a capture are the first cell's. Any other charge takes the change of the nearest one that was repeated without a trapped carrier. Counting from the valence-band top, the first cell alone gave (+2/+1) unsettled at 0.18 eV; (+1/0) at 0.50 eV.", "At the level (+1/0) the hole is localised on a single O (one with 1 Al and 3 In neighbours). Its energy is taken from the orbital that it empties, in the distorted cell with that orbital filled, since r²SCAN would spread it out, and moves with the valence-band top from r²SCAN to HSE06.", "At a charge of 0, it has 6 O at 1.98 Å, where In had 6 O at 2.18 Å. At a charge of +2, it has 6 O at 1.84 to 2.04 Å, where In had 6 O at 2.18 Å, and one O atom has moved 1.2 Å off its site, and two O have formed a bond of 1.54 Å. At a charge of +1 the defect has the localised hole. 54% of its orbital is on one O, with 24% in all on two more O nearby. The first O's bond to Al, of 1.98 Å, hardly changes, and its 3 bonds to In, of 2.17 to 2.24 Å, lengthen by between 0.08 and 0.19 Å.", "At a charge of +1 the defect can capture an electron from the conduction-band bottom, which frees 2.06 eV. The atoms then move, by 2.1 amu^½ Å in mass-weighted distance, and give 0.80 eV to phonons, so the emission peaks at 1.26 eV. Of that relaxation, 0.24 eV is the correction for the cell's size, mostly for the ions' polarisation beyond it. The motion and its forces are only those within the cell. By the forces that set off that motion, the phonons' mean energy is 51 meV, and so the Huang–Rhys factor is 16. That makes the band 0.48 eV wide at half its height in the cold, and 0.55 eV at 300 K. The two states' parabolas cross 0.49 eV up, which is the classical barrier to capture without light. Any error in HSE06's gap passes into these energies. Stiff modes rule the phonons' mean energy, so the Huang–Rhys factor is a lower bound. In our tests of an earlier version of this method in GaN, emission peaks were 0.15 to 0.9 eV too low, or 4 to 26% of its gap.", "At a charge of +2, some of the holes are in a bond between the host's own O atoms. In r²SCAN the lowest such bond that we found in the perfect crystal, calculated likewise, has its own level (+2/0) 0.33 eV above the valence-band top. The defect's state in r²SCAN lies only 0.11 eV lower than it would with such holes in such bonds far away, so they are taken as the host's, and that method counts no charge from +2 up. By this method a hole also traps itself in the perfect crystal, by 0.34 eV, so no more than the rest of its depth binds it to the defect. Whether a charge more positive than +1 is stable isn't known, since that turns on an energy that this method can't give.", "These numbers aren't settled, and are only for information. With the Fermi level at the valence-band top, the formation energy came out at 0.06 eV at a charge of +2. Counted from the valence-band top, the runs put the level (+2/+1) at 0.21 eV.", "O₂ is taken as no richer than at 1000 K and 1 bar, and all else is at 0 K.", "HSE06 often makes so wide a gap too narrow, by a few tenths of an eV or, in the widest, by over 2 eV, so levels may lie further from one edge or both than is given, and one just inside the true gap may be missed. The edges' error also passes into the formation energies of charged states, and of those with a shallow or localised carrier.", "The chemical potentials rest on energies at 0 K in r²SCAN, by our DFT code, of the elements, the host and any competing phases, each relaxed within its symmetry and searched for lower magnetic states in small cells. Those phases were picked from lists of known and predicted crystals by earlier calculations and learned potentials' estimates, so one may have been missed. Unmeasured cells that seem to be only the host with a little of the guest weren't counted.", "The formation energy depends only on the difference between the two chemical potentials, and other pairs may give the same.", "Between the charges +2 and 0 this Al's Bader charge changes by only 0.01 e, so the carriers that make that difference probably lie mostly on the host's atoms."], "on HSE06": ["Our DFT code then relaxed the perfect cell and three of the defect's structures in HSE06, on the same lattice. The perfect cell's atoms hardly moved. The valence-band top and the gap of 2.61 eV are HSE06's by our DFT code for the crystal's own cell, whose atoms were relaxed likewise, but on a k-mesh and with its symmetry kept. That hardly changed the gap.", "At each structure's end our DFT code searched for a lower electronic state, with the net spin free. The atoms were held in that search, so it can miss a state that is lower only once they have moved. For the states that count it found none more than 0.03 eV lower.", "With r²SCAN, VASP also relaxed the states that are stable or nearly so in a larger supercell, of 160 atoms whose images lie 14.4 Å apart, and corrected them likewise. That changed their energies by −0.09 eV at +2, −0.06 eV at +1 and −0.01 eV at 0. HSE06 wasn't run in that cell, and its energies at those charges are given the same changes. Any other charge takes the change of the nearest one that was repeated without a trapped carrier. Where its own hole is spread and not trapped, that state takes the change of the one without it.", "As the Fermi level rises through the gap, the defect's charge goes from +2 to 0. (+2/0) lies 0.51 eV above the valence-band top and 2.10 eV below the conduction-band bottom. It takes more than one electron at once (negative U), and there the charge +1 lies 0.16 eV higher. No negative state was found to be stable in the gap.", "Counting from the valence-band top, the study from r²SCAN's energies, in the same gap, has (+2/+1) unsettled at 0.21 eV; (+1/0) at 0.55 eV. That study's energy at a charge of +1 isn't plain r²SCAN's, whose self-interaction tends to spread a carrier. The trapped hole's energy is taken from its orbital, as calculated in the same structure without that carrier. Not all of that study's levels are settled.", "At a charge of 0, it has 6 O at 1.99 Å, where In had 6 O at 2.18 Å.", "The defect's own relaxation in HSE06 gained 0.06 eV at +2, 0.03 eV at +1 and 0.02 eV at 0. With self-interaction taken out, the study in r²SCAN traps a hole 0.55 eV from the valence-band top, at a charge of +1. Methods can differ by half an eV or more on such a carrier, even on one structure.", "The following capture's numbers are only for information, and aren't settled, since one of its two states isn't counted as stable. At a charge of +2 the defect can capture an electron from the conduction-band bottom, which frees 1.94 eV. Its luminescence isn't settled, since with the atoms held the charge of +1 didn't stay on the defect, so these numbers are only for information. The atoms then move, by 6.5 amu^½ Å in mass-weighted distance, and give 2.42 eV to phonons, which is more than that, so it gives off no light. Of that relaxation, 0.23 eV is the correction for the cell's size, mostly for the ions' polarisation beyond it. The motion and its forces are only those within the cell. By the forces that set off that motion, the phonons' mean energy is 5 meV, and so the Huang–Rhys factor is 481. The two states' parabolas cross 0.02 eV up, which is the classical barrier to capture without light. Any error in HSE06's gap passes into these energies. This capture is at the level (+2/+1), 0.67 eV above the valence-band top and 1.94 eV below the conduction-band bottom. That isn't among the levels above, since the state at a charge of +1 misses being stable by 0.16 eV where it comes nearest. In that state, with one unpaired electron and 65% of the atoms' spin on one O, it has 6 O at 1.92 to 2.00 Å, where In had 6 O at 2.18 Å.", "In the study in r²SCAN, the last hole at a charge of +2 is bound hardly more deeply, if at all, than one that traps itself in the perfect crystal, which gains 0.34 eV with its self-interaction avoided. So it may belong or pass to the host, and that charge may not be stable. HSE06 often makes so wide a gap too narrow, by a few tenths of an eV or, in the widest, by over 2 eV, so levels may lie further from one edge or both than is given, and one just inside the true gap may be missed.", "The search didn't go past a charge of +2, at which two O are bonded to each other. Such a state can often take a further hole, so a higher charge may be stable.", "At a charge of +2, some of the holes are in a bond between the host's own O atoms. In HSE06 the lowest such bond that we found in the perfect crystal, calculated likewise, has its own level (+2/0) 0.43 eV above the valence-band top. To move two of the defect's holes into one far away would cost 0.15 eV at +2."], "on DD-RSH-CAM": ["Our DFT code then relaxed the perfect cell and three of the defect's structures in DD-RSH-CAM, on the same lattice. The perfect cell's atoms moved by up to 0.01 Å, which gained 0.03 eV, and the defect's structures were given the same moves beforehand. The valence-band top and the gap of 3.68 eV are DD-RSH-CAM's by our DFT code for the crystal's own cell, whose atoms were relaxed likewise, but on a k-mesh and with its symmetry kept. That hardly changed the gap. DD-RSH-CAM's share of exact exchange falls from 100% at short range to 23% at long range, which is the inverse of the crystal's electronic permittivity, and is half way between at 0.3 Å.", "At each structure's end our DFT code searched for a lower electronic state, with the net spin free. The atoms were held in that search, so it can miss a state that is lower only once they have moved. For the states that count it found none more than 0.03 eV lower.", "With r²SCAN, VASP also relaxed the states that are stable or nearly so in a larger supercell, of 160 atoms whose images lie 14.4 Å apart, and corrected them likewise. That changed their energies by −0.09 eV at +2, −0.06 eV at +1 and −0.01 eV at 0. DD-RSH-CAM wasn't run in that cell, and its energies at those charges are given the same changes. Any other charge takes the change of the nearest one that was repeated without a trapped carrier. Where its own hole is spread and not trapped, that state takes the change of the one without it.", "As the Fermi level rises through the gap, the defect's charge goes from +2 to 0. (+2/0) lies 1.43 eV above the valence-band top and 2.24 eV below the conduction-band bottom. It takes more than one electron at once, but there the charge +1 lies 0.02 eV higher, so near that a negative U isn't shown. No negative state was found to be stable in the gap.", "Counting from the valence-band top, the study from r²SCAN's energies, in HSE06's gap of 2.6 eV, has (+2/+1) unsettled at 0.21 eV; (+1/0) at 0.55 eV. That puts (+1/0) 2.06 eV below HSE06's conduction-band bottom. That study's energy at a charge of +1 isn't plain r²SCAN's, whose self-interaction tends to spread a carrier. The trapped hole's energy is taken from its orbital, as calculated in the same structure without that carrier. Not all of that study's levels are settled.", "At a charge of 0, it has 6 O at 1.99 Å, where In had 6 O at 2.18 Å. At a charge of +2, it has 6 O at 1.84 to 2.06 Å, where In had 6 O at 2.18 Å, and one O atom has moved 1.3 Å off its site, and two O have formed a bond of 1.47 Å.", "The defect's own relaxation in DD-RSH-CAM gained 0.13 eV at +2, 0.15 eV at +1 and 0.03 eV at 0. With self-interaction taken out, the study in r²SCAN traps a hole 0.55 eV from the valence-band top, at a charge of +1. Methods can differ by half an eV or more on such a carrier, even on one structure.", "The following capture's numbers are only for information, and aren't settled, since one of its two states isn't counted as stable. At a charge of +2 the defect can capture an electron from the conduction-band bottom, which frees 2.22 eV. Its luminescence isn't settled, since with the atoms held the charge of +1 didn't stay on the defect, so these numbers are only for information. The atoms then move, by 6.4 amu^½ Å in mass-weighted distance, and give 2.45 eV to phonons, which is more than that, so it gives off no light. Of that relaxation, 0.21 eV is the correction for the cell's size, mostly for the ions' polarisation beyond it. The motion and its forces are only those within the cell. Any error in DD-RSH-CAM's gap passes into these energies. So this capture's relaxation may include a step from one well to another, which one pair of parabolas doesn't describe, and no phonon energy, Huang–Rhys factor, barrier or width is given. This capture is at the level (+2/+1), 1.45 eV above the valence-band top and 2.22 eV below the conduction-band bottom. That isn't among the levels above, since the state at a charge of +1 misses being stable by 0.02 eV where it comes nearest. In that state, with one unpaired electron and 82% of the atoms' spin on one O, it has 6 O at 1.90 to 2.02 Å, where In had 6 O at 2.18 Å.", "In the study in r²SCAN, the last hole at a charge of +2 is bound hardly more deeply, if at all, than one that traps itself in the perfect crystal, which gains 0.34 eV with its self-interaction avoided. So it may belong or pass to the host, and that charge may not be stable. In our tests on oxides of Zn, Cd or main-group metals, DD-RSH-CAM's gap was usually wider than the measured one, in nine of them by 0.7 eV on average. So this gap may be too wide, and levels may lie nearer one edge or both than is given.", "At a charge of +2, some of the holes are in a bond between the host's own O atoms. In DD-RSH-CAM the lowest such bond that we found in the perfect crystal, calculated likewise, has its own level (+2/0) 1.29 eV above the valence-band top. To move two of the defect's holes into one far away would cost 0.29 eV at +2."]}, "run_times": ["HSE06 single point, with a search for lower states, in our DFT code (80 atoms): 14 s on one H100.", "HSE06 relaxation, with a search for lower states, in our DFT code, 4 runs (80 atoms): 13 to 24 s each on one H200.", "HSE06 band edges of the host in our DFT code (40 atoms): 54 s on 16 vCPUs (AMD EPYC).", "HSE06 relaxation of the host's own cell in our DFT code (40 atoms): 105 s on 8 vCPUs (AMD EPYC).", "HSE06 band edges of the host in our DFT code (40 atoms): 225 s on 8 vCPUs (Intel Xeon).", "DD-RSH-CAM single point, with a search for lower states, in our DFT code (80 atoms): 454 s on 8 vCPUs (AMD EPYC).", "DD-RSH-CAM relaxation, with a search for lower states, in our DFT code (80 atoms): 398 s on 8 vCPUs (AMD EPYC).", "DD-RSH-CAM band edges of the host in our DFT code (40 atoms): 102 s on 16 vCPUs (AMD EPYC).", "DD-RSH-CAM relaxation of the host's own cell in our DFT code (40 atoms): 226 s on 8 vCPUs (Intel Xeon).", "DD-RSH-CAM band edges of the host in our DFT code (40 atoms): 318 s on 8 vCPUs (AMD EPYC).", "DD-RSH-CAM relaxation, with a search for lower states, in our DFT code, 3 runs (80 atoms): 28 to 48 s each on one H200.", "HSE06 single point, with a search for lower states, in our DFT code (80 atoms): 20 s on one H200.", "DD-RSH-CAM single point, with a search for lower states, in our DFT code (80 atoms): 23 s on one H100.", "HSE06 single point of a reference in our DFT code, 2 runs (1 atoms): 11 to 26 s each on 8 vCPUs (AMD EPYC).", "r²SCAN single point, with a search for lower states, in our DFT code, 4 runs (80 atoms): 41 to 55 s each on 8 vCPUs (AMD EPYC).", "r²SCAN single point of a reference in our DFT code, 2 runs (1 atoms): 3 to 4 s each on 8 vCPUs (AMD EPYC)."]}